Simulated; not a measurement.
{"formula": "Sc5Ga3", "space_group": "P6_3/mcm", "property": "relaxed structure and ground state", "method": {"name": "optB88-vdW", "program": "VASP 6.6.1", "in_general": "The crystal is relaxed with density functional theory in VASP, a plane-wave PAW code, using optB88-vdW, a nonlocal van der Waals functional, with spin. DFT starts from a learned potential's guess (PET-MAD or PET-OMat) where that lies near the starting structure, and from the starting structure too where the guess goes far. A few collinear magnetic orders are tried wherever a moment survives, and the relaxation keeps the starting symmetry unless such an order lowers it. All this is at 0 K, for perfectly ordered crystals, without zero-point energy, spin–orbit coupling or a Hubbard U. VASP gives the energies, forces and stresses, and our own optimiser moves the atoms and the cell, with the stress corrected for the finite cutoff."}, "structure": {"cell": {"a": 8.058, "c": 5.92}, "sites": [["Sc", "4d", "1/3", "2/3", 0], ["Sc", "6g", 0.2397, 0, 0.25], ["Ga", "6g", 0.6005, 0, 0.25]], "relaxed_in": "optB88-vdW", "starting_structure": "a calculated one from the Materials Project", "before_relaxation": {"space_group": "P6_3/mcm", "cell": {"a": 8.092, "c": 5.948}, "sites": [["Sc", "4d", "1/3", "2/3", 0], ["Sc", "6g", 0.2447, 0, 0.25], ["Ga", "6g", 0.603, 0, 0.25]]}}, "values": {"volume_Å3_per_atom": 20.8, "density_g_per_cm3": 4.33, "formation_energy_eV_per_atom": -0.539, "band_gap_eV": 0.0, "magnetic_order": "none"}, "notes_on_the_results": {"notes": ["Relaxed Sc₅Ga₃: space group P6_3/mcm, 16 atoms in the primitive cell, 20.80 Å³ per atom, 4.33 g/cm³", "Neighbours: Sc1 has 6 Ga at 2.87 Å and 8 Sc (2 at 2.96 and 6 at 3.46 Å). Sc2 has 5 Ga (2 at 2.81, 1 at 2.91 and 2 at 3.23 Å) and 10 Sc (2 at 3.35, 4 at 3.46 and 4 at 3.53 Å). Ga has 9 Sc at 2.81 to 3.23 Å. The shortest Ga–Ga distance is 3.37 Å.", "Formation energy: −0.539 eV per atom, from hcp Sc (space group P6_3/mmc) and α-Ga (space group Cmce).", "Magnetism: no moments. No lower state came from starting with parallel or opposed spins.", "Band gap (optB88-vdW): none, so it is a metal. The density of states at the Fermi level, averaged over about 0.1 eV, is 1.30 per eV per atom."]}, "run_times": {"this_calculation": ["The learned potential PET-MAD, first guess at the structure, which DFT may not use (16 atoms): 12 s on 4 vCPUs (Intel Xeon).", "VASP, optB88-vdW single point, 10 runs: from 82 s (16 atoms, 96 k-points, light settings) to 30 min (32 atoms, 48 k-points, spin-polarised, light settings) on 32 vCPUs, summing to 56 min.", "The learned potential PET-OMat, finite-difference Hessian to precondition DFT's relaxation (16 atoms): 10 s on 4 vCPUs (AMD EPYC).", "VASP, optB88-vdW relaxation (16 atoms, 80 k-points, 5 steps): 7.6 min on 32 vCPUs (Intel Xeon).", "VASP, optB88-vdW single point with band energies (16 atoms, 175 k-points, bands at 64 k-points): 6.4 min on 32 vCPUs (AMD EPYC).", "Together these used 37 vCPU-hours."]}}